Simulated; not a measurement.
{"material": "amorphous In₄₃Sn₃₉Zn₁₈ oxide", "family": "amorphous oxide semiconductors", "design": {"base": "In", "second": "Sn", "second_percent": 39, "third": "Zn", "third_percent": 18, "fourth": null, "fourth_percent": 0}, "nominal_atomic_percent": {"In": 16.51, "O": 61.61, "Sn": 14.97, "Zn": 6.91}, "method": "One cell of this glass, which learned potentials quenched from the melt and DFT then relaxed. One cell's values scatter about the glass's. Springs kept the hot anions from pairing. So fast a quench leaves more disorder than a real glass has, and the composition may really crystallise or unmix. VASP then calculated the cells in r²SCAN+rVV10 at one k-point, without spin. A cell counts as relaxed if no force is over 0.15 eV/Å. A learned potential proposes how the ions follow a strain or a field, and directions in which it slides are pinned. That can leave one cell's modulus a fifth too high. The moduli are Voigt's averages, an upper bound. Neighbours are counted within 1.32 times the cation's usual distance to its three nearest anions, and their means are over the cations. The mean bond length averages each kind of bond's median. The formation energy is from the elements' crystals and molecules, whose runs had their own cutoff and k-meshes, with no correction. The electrons' responses are plain r²SCAN's. ε∞ is from our DFT code, by perturbation theory on a 3×3×3 mesh, with the cells as VASP had relaxed them. The ions' part of κ is VASP's, with Born charges from a finite field at one k-point. The spectrum is VASP's, of independent electrons on a 3×3×3 mesh, with the empty bands raised by HSE06's shift. Tauc's line is fitted where α is 30,000 to 200,000 per cm, and no gap is given where it ends well below the cells' lowest transitions. The index is at 633 nm, from our DFT code's ε∞, with that spectrum's dispersion.", "check_against_measurements": {"summary": "Against measurements on dense films and bulk glasses of oxides and oxynitrides, this method's mean error, and its root-mean-square error in a change, were: density 1% low and 5% (45 cases); Young's modulus 18% low and 21% (29 cases); index 1% high and 3% (34 cases); dielectric constant κ 3% low and 37% (76 cases); Tauc gap 13% low and 23% (31 cases, and 1 with no value). Over amorphous materials of all sorts, they were 1% high and 2% for 50 bond lengths, and 1% high and 13% for 53 coordination numbers. No formation energy or thermal conductivity was compared. Those cases had ε∞ from VASP's finite field at one k-point, so the index and κ with our DFT code's ε∞ haven't been compared with measurements.", "properties": {"density": {"bar": "met", "least_change_taken_as_resolved": "12%"}, "Young's modulus": {"bar": "missed, with an error in a change of 21% (23% among films), against a bar of 11% and 64% for predicting no change", "least_change_taken_as_resolved": "26%"}, "refractive index": {"bar": "missed, with an error in a change of 4.1% among films, against a bar of 3.5% and 19% for predicting no change", "least_change_taken_as_resolved": "7%"}, "dielectric constant κ": {"bar": "missed, with an error in a change of 37% (45% among films), against a bar of 15% and 90% for predicting no change", "least_change_taken_as_resolved": "57%"}, "mean bond length": {"bar": "missed, with an error in a change of 2.7% among films, against a bar of 2% and 22% for predicting no change", "least_change_taken_as_resolved": "4%"}, "mean coordination number": {"bar": "missed, with an error in a change of 13% (15% among films), against a bar of 10% and 69% for predicting no change", "least_change_taken_as_resolved": "17%"}}}, "atoms_in_the_cell": {"In": 18, "O": 64, "Sn": 15, "Zn": 7}, "density_g_per_cm3": 6.629, "youngs_modulus_gpa": 93.57, "mean_coordination": 5.45, "mean_bond_length_angstrom": 2.097, "formation_energy_ev_per_atom": -1.729, "static_dielectric_constant": 18.374, "refractive_index": 2.181, "bulk_modulus_gpa": 85.169, "shear_modulus_gpa": 35.527, "electronic_dielectric_constant": 4.452, "hse06_gap_between_levels_at_gamma_ev": 2.146, "failures": [], "structure_from_the_learned_potential": {"cubic_cell_side_angstrom": 11.045, "positions_angstrom": {"In": [[8.601, 4.413, 8.301], [4.917, 1.196, 4.652], [2.587, 0.118, 8.173], [5.801, 9.024, 8.241], [5.975, 3.954, 6.574], [0.047, 7.146, 0.735], [8.45, 1.826, 4.41], [8.506, 7.296, 9.945], [5.438, 5.493, 10.053], [0.403, 7.419, 4.84], [8.873, 7.662, 2.87], [1.514, 1.682, 0.732], [10.458, 10.502, 10.764], [7.54, 5.064, 1.442], [2.653, 4.643, 0.865], [0.317, 0.004, 5.773], [6.12, 9.571, 3.905], [4.118, 10.453, 0.273]], "O": [[5.706, 10.905, 9.664], [7.378, 5.605, 6.629], [6.805, 0.552, 4.143], [3.785, 1.748, 8.87], [2.011, 8.629, 3.557], [7.24, 8.783, 2.457], [0.557, 5.114, 0.718], [8.79, 0.147, 9.577], [3.375, 5.53, 2.603], [1.397, 1.425, 6.891], [7.419, 3.422, 5.129], [7.739, 5.869, 3.388], [2.162, 7.483, 0.76], [10.659, 9.447, 4.566], [4.479, 3.648, 0.046], [4.64, 7.866, 6.871], [5.002, 7.575, 9.632], [4.452, 10.548, 7.373], [10.064, 2.708, 8.365], [7.266, 2.588, 8.043], [9.817, 1.396, 2.978], [4.879, 2.187, 6.414], [10.164, 5.434, 9.369], [5.838, 6.137, 0.972], [9.33, 7.132, 4.95], [9.273, 3.869, 1.322], [7.252, 1.979, 0.257], [4.858, 4.461, 8.284], [1.09, 10.716, 1.057], [4.442, 8.751, 1.406], [4.609, 7.768, 4.112], [0.014, 6.346, 3.029], [4.234, 10.293, 4.563], [3.168, 5.571, 10.062], [3.049, 9.64, 9.782], [8.882, 10.874, 1.084], [0.687, 10.718, 9.06], [1.76, 3.22, 10.332], [5.8, 0.17, 1.361], [1.363, 0.528, 3.98], [1.435, 3.191, 2.218], [6.282, 3.564, 2.348], [7.742, 8.094, 8.133], [7.218, 8.862, 10.649], [2.208, 6.928, 5.645], [1.52, 3.692, 5.094], [9.801, 1.538, 6.031], [10.047, 4.732, 6.613], [9.855, 10.076, 7.151], [7.164, 0.043, 7.239], [4.727, 5.089, 5.263], [10.57, 7.539, 7.07], [8.966, 6.7, 0.913], [7.501, 5.377, 9.829], [10.469, 8.777, 1.914], [10.603, 1.877, 0.006], [1.584, 7.409, 8.686], [10.396, 8.438, 10.039], [3.497, 1.247, 0.88], [7.027, 8.499, 5.478], [9.868, 3.838, 4.106], [1.791, 9.626, 6.686], [4.066, 2.496, 3.302], [1.75, 4.367, 7.664]], "Sn": [[0.628, 10.05, 2.888], [9.027, 1.862, 1.238], [8.615, 5.103, 5.047], [0.308, 3.124, 6.672], [8.747, 8.451, 6.462], [7.27, 10.848, 10.947], [8.815, 1.064, 7.831], [3.367, 7.524, 2.509], [0.355, 8.939, 8.232], [5.592, 1.104, 7.98], [3.365, 8.708, 5.592], [5.305, 2.203, 1.258], [10.875, 4.413, 2.529], [3.181, 3.674, 9.008], [3.055, 7.632, 9.964]], "Zn": [[0.437, 5.905, 8.025], [2.133, 2.327, 3.863], [6.221, 8.0, 1.005], [10.856, 3.793, 10.248], [2.788, 5.063, 5.694], [5.787, 6.845, 5.637], [4.895, 4.432, 3.428]]}}, "structure_relaxed_by_dft": {"cubic_cell_side_angstrom": 11.011, "positions_angstrom": {"In": [[8.556, 4.409, 8.271], [4.913, 1.195, 4.659], [2.589, 0.131, 8.161], [5.81, 8.983, 8.264], [5.946, 3.953, 6.556], [0.047, 7.111, 0.748], [8.437, 1.824, 4.388], [8.506, 7.247, 9.891], [5.408, 5.434, 10.051], [0.416, 7.416, 4.808], [8.81, 7.652, 2.866], [1.507, 1.663, 0.685], [10.416, 10.47, 10.732], [7.519, 5.043, 1.433], [2.64, 4.614, 0.868], [0.33, 0.024, 5.765], [6.072, 9.555, 3.81], [4.083, 10.407, 0.29]], "O": [[5.672, 10.88, 9.66], [7.361, 5.597, 6.628], [6.796, 0.556, 4.117], [3.782, 1.756, 8.856], [1.977, 8.615, 3.538], [7.21, 8.771, 2.376], [0.547, 5.079, 0.693], [8.744, 0.14, 9.559], [3.342, 5.497, 2.623], [1.418, 1.449, 6.871], [7.41, 3.405, 5.152], [7.681, 5.853, 3.391], [2.161, 7.433, 0.76], [10.589, 9.443, 4.569], [4.47, 3.632, 0.088], [4.664, 7.839, 6.872], [4.993, 7.527, 9.634], [4.444, 10.51, 7.354], [10.033, 2.728, 8.355], [7.235, 2.581, 8.045], [9.833, 1.348, 2.978], [4.855, 2.185, 6.411], [10.096, 5.47, 9.33], [5.781, 6.088, 1.008], [9.314, 7.106, 4.917], [9.248, 3.841, 1.342], [7.216, 1.947, 0.276], [4.839, 4.447, 8.258], [1.097, 10.664, 1.047], [4.426, 8.721, 1.432], [4.596, 7.749, 4.108], [0.061, 6.301, 3.021], [4.204, 10.276, 4.545], [3.14, 5.532, 10.022], [3.034, 9.594, 9.745], [8.852, 10.82, 1.106], [0.687, 10.716, 9.039], [1.733, 3.188, 10.255], [5.77, 0.141, 1.408], [1.378, 0.526, 3.979], [1.443, 3.158, 2.191], [6.313, 3.527, 2.372], [7.745, 8.056, 8.076], [7.18, 8.823, 10.552], [2.214, 6.931, 5.64], [1.505, 3.7, 5.035], [9.787, 1.562, 6.022], [10.028, 4.74, 6.584], [9.825, 10.083, 7.14], [7.149, 0.045, 7.211], [4.724, 5.078, 5.236], [10.534, 7.548, 7.032], [8.928, 6.675, 0.916], [7.468, 5.331, 9.834], [10.43, 8.737, 1.93], [10.551, 1.856, 0.002], [1.584, 7.386, 8.636], [10.379, 8.417, 10.014], [3.481, 1.239, 0.879], [7.035, 8.503, 5.384], [9.822, 3.808, 4.092], [1.789, 9.608, 6.675], [4.079, 2.486, 3.281], [1.732, 4.373, 7.607]], "Sn": [[0.595, 10.045, 2.882], [8.996, 1.842, 1.255], [8.589, 5.096, 5.031], [0.308, 3.129, 6.624], [8.73, 8.468, 6.405], [7.235, 10.794, 10.946], [8.795, 1.067, 7.821], [3.338, 7.491, 2.523], [0.365, 8.926, 8.21], [5.582, 1.102, 7.97], [3.384, 8.7, 5.613], [5.28, 2.185, 1.3], [10.865, 4.378, 2.53], [3.141, 3.669, 8.937], [3.042, 7.588, 9.928]], "Zn": [[0.409, 5.906, 7.964], [2.15, 2.314, 3.838], [6.182, 7.945, 0.948], [10.803, 3.786, 10.193], [2.785, 5.069, 5.637], [5.8, 6.838, 5.599], [4.908, 4.44, 3.401]]}}, "run_times": ["r²SCAN response to a field in our DFT code, 4 runs (99 to 104 atoms): 28 to 34 s each on one H100."]}